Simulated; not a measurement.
{"formula": "Sm3BeCrS7", "space_group": "P6_3", "property": "electric field gradients and quadrupole couplings", "method": {"name": "r²SCAN", "program": "our DFT code", "known_error": "In our tests on 74 crystals, none a known magnet or with a U, 83 quadrupole couplings lay typically 10% from the measured ones, but small ones can be far off, and in four salts with nearly degenerate d orbitals Fe's Mössbauer splittings were mostly 1.6 to 3 times too large."}, "notes": ["The gradients are for atoms at rest. Vzz is the tensor's principal value of largest size. A coupling is the size of eQVzz/h, for the isotope's tabulated quadrupole moment Q (Stone, IAEA, INDC(NDS)-0833, 2021). A site's number counts its element's sites in the structure's order.", "The gradients are those of the magnetic state, whose order, uneven filling of the orbitals or slight distortion can give a site a gradient or an asymmetry that the structure's symmetry forbids. Where it makes a site's atoms differ, the largest is given. An NQR line leaves out the hyperfine field of that order, which would split it.", "Any hyperfine field from the 4f moments of Sm is left out.", "The remaining notes are on the crystal's structure and ground state.", "Sm is calculated as trivalent, with its 4f electrons held in the core, so their moment and levels are left out. Its PAW file is pslibrary's, regenerated with an added f projector that was set by agreement with VASP.", "Sm's empty 4f level may really lie below the conduction band, and narrow the gap.", "r²SCAN can choose the wrong magnetic order, or give one to a crystal that really has none."], "caution": "Some of these results are doubtful; see the notes after them.", "structure": {"cell": {"a": 9.753, "c": 6.05}, "sites": [["Sm", "6c", 0.1538, 0.3934, 0], ["Be", "2b", "1/3", "2/3", 0.413], ["Cr", "2a", 0, 0, 0.322], ["S", "2b", "1/3", "2/3", 0.7608], ["S", "6c", 0.0906, 0.223, 0.5779], ["S", "6c", 0.1032, 0.58, 0.2832]], "relaxed_in": "r²SCAN", "starting_structure": "a calculated one from the Materials Project"}, "values": {"sites": {"Sm": {"Vzz_1e21_V_per_m2": null}, "Be": {"Vzz_1e21_V_per_m2": 0.096, "asymmetry": 0.0, "isotope": "9Be", "quadrupole_coupling_size_MHz": 0.123, "highest_NQR_line_MHz": 0.062}, "Cr": {"Vzz_1e21_V_per_m2": -1.02, "asymmetry": 0.0, "isotope": "53Cr", "quadrupole_coupling_size_MHz": 3.69, "highest_NQR_line_MHz": 1.84}, "S1": {"Vzz_1e21_V_per_m2": 2.03, "asymmetry": 0.0, "Vzz_axis": "along c (towards a neighbouring Be)", "isotope": "33S", "quadrupole_coupling_size_MHz": 3.41, "highest_NQR_line_MHz": 1.7}, "S2": {"Vzz_1e21_V_per_m2": -4.14, "asymmetry": 0.27, "Vzz_axis": "at right angles to c", "isotope": "33S", "quadrupole_coupling_size_MHz": 6.94, "highest_NQR_line_MHz": 3.51}, "S3": {"Vzz_1e21_V_per_m2": 1.93, "asymmetry": 0.61, "Vzz_axis": "at 38° to its shortest bond (to Be)", "isotope": "33S", "quadrupole_coupling_size_MHz": 3.24, "highest_NQR_line_MHz": 1.72}}}, "ground_state": {"method": "r²SCAN", "program": "our DFT code", "energy_above_hull_meV_per_atom": 34, "magnetic_order_without_4f_moments": "antiferromagnetic"}, "notes_on_the_results": {"notes": ["In 10²¹ V/m², Vzz comes out as +8.34 (asymmetry 0.98) at Sm. That isn't given as a value, since the 4f electrons are frozen as a round shell, which leaves out their own gradient.", "By Löwdin's projections, S1's p orbital along the axis of Vzz holds 1.49 electrons, and the two across it 1.59 each on average; S2's p orbital along the axis of Vzz holds 1.64 electrons, and the two across it 1.56 each on average; S3's p orbital along the axis of Vzz holds 1.54 electrons, and the two across it 1.58 each on average. These counts move charge from anions to cations, so they compare only between sites with like neighbours, and to about 0.03 electron. In our tests an imbalance of under 0.2 electron followed the gradient poorly.", "Where the asymmetry is near 1, Vzz's sign and axis say little.", "The remaining notes are on the crystal's structure and ground state.", "Without a U, the gap in r²SCAN of a compound with moments on an open d shell can be several times too narrow."]}, "run_times": {"this_property": ["Our DFT code, r²SCAN single point with electric field gradients (24 atoms, 96 k-points, spin-polarised): 38 s on 16 vCPUs (AMD EPYC).", "Our DFT code, r²SCAN single point (24 atoms, 96 k-points, spin-polarised): 44 s on 16 vCPUs (AMD EPYC).", "Together these used 22 vCPU-minutes."]}}